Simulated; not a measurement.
{"formula": "Ti6Co7Al16", "space_group": "Fm-3m", "property": "plasma frequency and Fermi velocity", "method": {"name": "r²SCAN", "program": "The DFT code and BoltzTraP2 26.3.1", "known_error": "In our tests on 28 metals, its plasma frequencies missed the measured ones by 13% in the median and were mostly too high, most of all in the magnets Fe and FeSn, at 1.7 and 2.6 times the measured."}, "notes": ["BoltzTraP2 interpolated the bands from 56 irreducible k-points. The sums over the Fermi surface are at 300 K, without spin–orbit coupling. The plasma frequency is Drude's, unscreened. All electrons are taken to have one mean free path λ, which isn't calculated. Correlations that make electrons heavier are left out.", "These are the figures of the magnetic order that is given, and can change much with that order.", "The remaining notes are on the crystal's structure and ground state.", "r²SCAN puts the magnetic metals Cr, Fe and Co too low in energy beside many of their compounds, so one that has been made can seem unstable, most of all where that element is among its competing phases."], "caution": "The crystal's structure or ground state is in some doubt; see the notes after the results.", "values": {"plasma_frequency_eV": 1.69, "rms_fermi_velocity_1e5_m_per_s": 1.57, "resistivity_times_mean_free_path_1e-16_ohm_m2": 30.0, "spin_polarisation_of_current_percent": -10}, "structure": {"cell": {"a": 11.686}, "sites": [["Ti", "24e", 0.3094, 0, 0], ["Co", "4a", 0, 0, 0], ["Co", "24d", 0, 0.25, 0.25], ["Al", "32f", 0.1186, 0.1186, 0.1186], ["Al", "32f", 0.338, 0.338, 0.338]], "relaxed_in": "r²SCAN", "starting_structure": "a calculated one from the Materials Project"}, "ground_state": {"method": "r²SCAN", "program": "dft", "energy_above_hull_meV_per_atom": 23, "magnetic_order": "ferrimagnetic"}, "notes_on_the_results": {"notes": ["The mean plasma frequency is 1.13 eV for the majority spin and 1.26 eV for the minority spin, which add in squares. In these sums the two spins have 0.15 and 0.45 states per eV and atom, with root-mean-square velocities of 2.09 and 1.35 × 10⁵ m/s. With one relaxation time, the current's spin polarisation is 10%, in favour of the minority spin.", "The remaining notes are on the crystal's structure and ground state.", "DFT often gives a metal weak moments that the real one lacks, so this one's may not be real."]}, "run_times": {"this_property": ["r²SCAN single point with band energies, 5 runs (29 atoms, 6×6×6 k-mesh, spin-polarised): from 21 s (bands at 16 k-points) to 1.8 min (bands at 320 k-points) on 16 vCPUs (AMD EPYC), summing to 4.4 min.", "BoltzTraP2, band interpolation and Boltzmann transport, 3 runs (29 atoms, 23 bands): from 7 s (16 irreducible k-points) to 10 s (56 irreducible k-points) on 4 vCPUs (AMD EPYC), summing to 26 s.", "Together these used 72 vCPU-minutes."]}}